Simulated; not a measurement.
{"formula": "Mg4TiPt5", "space_group": "P4/mmm", "property": "electric field gradients and quadrupole couplings", "method": {"name": "r²SCAN", "program": "dft", "known_error": "These runs use the DFT code's usual PAW data, as the ground state did."}, "notes": ["The gradients are for atoms at rest. Vzz is the tensor's principal value of largest size. A coupling is the size of eQVzz/h, for the isotope's tabulated quadrupole moment Q (Stone, IAEA, INDC(NDS)-0833, 2021). A site's number counts its element's sites in the structure's order.", "Spin–orbit coupling is left out, which can move the gradients at and beside Pt. In our tests it moved some heavy elements' by next to nothing, and Bi's in Bi₂Se₃ by over half.", "The gradients are those of the magnetic state, whose order, uneven filling of the orbitals or slight distortion can give a site a gradient or an asymmetry that the structure's symmetry forbids. Where it makes a site's atoms differ, the largest is given. An NQR line leaves out the hyperfine field of that order, which would split it.", "The remaining notes are on the crystal's structure and ground state.", "r²SCAN can give a metal moments that are too large, or that the real one lacks, and can choose the wrong order."], "caution": "Some of these results are doubtful; see the notes after them.", "structure": {"cell": {"a": 2.947, "c": 17.837}, "sites": [["Mg", "2g", 0, 0, 0.2035], ["Mg", "2g", 0, 0, 0.401], ["Ti", "1a", 0, 0, 0], ["Pt", "1d", 0.5, 0.5, 0.5], ["Pt", "2h", 0.5, 0.5, 0.0984], ["Pt", "2h", 0.5, 0.5, 0.3016]], "relaxed_in": "r²SCAN", "starting_structure": "a calculated one from the Alexandria database"}, "values": {"sites": {"Mg1": {"Vzz_1e21_V_per_m2": -0.39, "asymmetry": 0.0, "isotope": "25Mg", "quadrupole_coupling_size_MHz": 1.9, "highest_NQR_line_MHz": 0.57}, "Mg2": {"Vzz_1e21_V_per_m2": -0.63, "asymmetry": 0.0, "isotope": "25Mg", "quadrupole_coupling_size_MHz": 3.02, "highest_NQR_line_MHz": 0.906}, "Ti": {"Vzz_1e21_V_per_m2": 0.61, "asymmetry": 0.0, "isotope": "49Ti", "quadrupole_coupling_size_MHz": 3.65, "highest_NQR_line_MHz": 0.781}, "Pt1": {"Vzz_1e21_V_per_m2": 21.1, "asymmetry": 0.0, "Vzz_axis": "along c"}, "Pt2": {"Vzz_1e21_V_per_m2": 4.67, "asymmetry": 0.0, "Vzz_axis": "along c"}, "Pt3": {"Vzz_1e21_V_per_m2": 19.1, "asymmetry": 0.0, "Vzz_axis": "along c"}}}, "ground_state": {"method": "r²SCAN", "program": "dft", "energy_above_hull_meV_per_atom": 9, "magnetic_order": "ferromagnetic", "kind_of_order_is_decided_in_this_method": false}, "notes_on_the_results": {"notes": ["By Löwdin's projections in the DFT code, Pt1's d orbitals hold 9.40 electrons, and dxy + dx²−y² − (dxz + dyz)/2 − dz² is −0.07, with z along the axis of Vzz; Pt2's d orbitals hold 9.13 electrons, and dxy + dx²−y² − (dxz + dyz)/2 − dz² is −0.09, with z along the axis of Vzz; Pt3's d orbitals hold 9.40 electrons, and dxy + dx²−y² − (dxz + dyz)/2 − dz² is −0.07, with z along the axis of Vzz. These counts move charge from anions to cations, so they compare only between sites with like neighbours, and to about 0.03 electron. A positive imbalance makes Vzz more positive, but uneven p orbitals, which aren't counted, often outweigh it.", "The gradient at Pt1, Pt2 and Pt3 is what is left of large parts that cancel.", "At Mg1, Mg2 and Ti, a coarser mesh of k-points may change the gradient by up to a quarter, or by 0.04 × 10²¹ V/m² where it is small.", "We haven't compared a gradient at Pt1, Pt2 and Pt3 with measurement, so the known error doesn't cover it.", "The remaining notes are on the crystal's structure and ground state.", "The magnetic order is undecided, since the lowest states are too close to rank with confidence."]}, "run_times": {"this_property": ["r²SCAN single point with electric field gradients (10 atoms, 2,646 k-points, spin-polarised): 95 s on 16 vCPUs (Intel Xeon).", "r²SCAN single point with electric field gradients on a coarser k-mesh as a check (10 atoms, 1,350 k-points, spin-polarised): 5.9 min on 4 vCPUs (Intel Xeon).", "r²SCAN single point (10 atoms, 576 k-points, spin-polarised): 78 s on 4 vCPUs (AMD EPYC).", "Together these used 54 vCPU-minutes."]}}